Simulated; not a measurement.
{"formula": "Sr3MgZn8", "space_group": "R3m", "property": "orbital make-up of the electronic states", "method": {"name": "r²SCAN, with Löwdin's projections of the states", "program": "our DFT code", "known_error": "In our tests on 61 crystals, our DFT code and VASP agreed within 0.05 eV on a centre and 1 point on a share nine times in ten, but another choice of orbitals often changes a share by 10 to 60% of itself, and typically moves a centre by 0.1 eV, or by 0.3 for an early metal's d and 0.7 for a metal's p."}, "notes": ["Our DFT code projects the states on free atoms' orbitals, made orthogonal by Löwdin's method, and our own script averages over energy, so counts and shares are approximate.", "A shell's centre is the mean energy of the middle 80% of its filled states, over all its element's atoms, and its marks are the means around their 10% and 90% points. Its count includes its share of the bonds, so a formally empty shell has one too.", "In our tests against measurement (in arXiv:1505.05245 and arXiv:2007.11150), r²SCAN put the d states of Zn and Cd 1.6 to 3.2 eV too high.", "Energies are from the Fermi level, and states are counted down to −17 eV. A shell may have gaps between its marks, so its centre is a mean and needn't be a level. Weight in a distant band can pull a mark far out, and the centre too.", "Densities of states are of both spins, and are converged to about 5%, except beside narrow peaks and in dips. Those at the Fermi level are averaged over about 0.1 eV, so beside a steep edge they take in its tail.", "The empty d shell of Sr is projected on for the shares, and not for the counts.", "The d shell of Sr is wide enough to take in part of the neighbours' states, so its weight at the Fermi level can be too high."], "caution": "Some of these results are doubtful; see the notes after them.", "values": {"filled_shells": {"Zn 3d": {"electrons_per_atom": 10.0, "centre_eV": -7.35, "lower_mark_eV": -7.7, "upper_mark_eV": -7.0}}, "states_at_the_fermi_level_per_eV_per_atom": 0.47, "mean_states_per_eV_per_atom_in_ranges_from_the_fermi_level": {"−1.5 to 0 eV": 0.41, "−0.3 to 0 eV": 0.5, "0 to 0.3 eV": 0.42, "0 to 1.5 eV": 0.42}, "shares_at_the_fermi_level_percent": {"Sr 4d": 43, "Zn 3d": 1, "the rest": 56}, "states_at_the_fermi_level_per_eV_per_atom_of_its_element": {"Sr 4d": 0.82, "Zn 3d": 0.007}}, "structure": {"cell": {"a": 5.614, "c": 27.504}, "sites": [["Sr", "3a", 0, 0, 0], ["Sr", "3a", 0, 0, 0.126], ["Sr", "3a", 0, 0, 0.5051], ["Mg", "3a", 0, 0, 0.63], ["Zn", "3a", 0, 0, 0.3128], ["Zn", "3a", 0, 0, 0.8185], ["Zn", "9b", 0.1666, 0.8334, 0.8991], ["Zn", "9b", 0.1692, 0.8308, 0.395]], "relaxed_in": "r²SCAN", "starting_structure": "a calculated one from the Alexandria database"}, "ground_state": {"method": "r²SCAN", "program": "our DFT code", "energy_above_hull_meV_per_atom": 91, "magnetic_order": "none"}, "notes_on_the_results": {"notes": ["Within 1.5 eV of the Fermi level the density of states, per eV and atom and averaged over about 0.1 eV, is highest (0.55) at the upper end of that range. Within 1.5 eV of the Fermi level it is lowest (0.22) at the lower end of that range.", "The rest of the states lies in shells that aren't named, such as most elements' outer s, or in no orbital, as between the atoms. At the Fermi level it is so large that the named shells are a poor description. Most metals' empty p shells aren't projected on, so their neighbours' counts and shares take in part of that weight."]}, "run_times": {"this_property": ["Our DFT code, r²SCAN single point with density of states, 2 runs (12 atoms, 8×8×8 k-mesh, 14×14×14 k-mesh for the density of states): 53 s each on 16 vCPUs (AMD EPYC).", "Of these, the runs added for the analysis of the shells (methods run: r²SCAN) used 14 vCPU-minutes.", "Of these, the runs added for the analysis of the Fermi level (methods run: r²SCAN) used 14 vCPU-minutes.", "A calculation may also rest on runs that weren't added for it."]}}